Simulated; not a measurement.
{"formula": "AlO(OH)", "space_group": "Pnma", "property": "relaxed structure and ground state", "method": {"name": "SCAN", "program": "VASP 6.6.1", "in_general": "The crystal is relaxed with density functional theory in VASP, a plane-wave PAW code, using SCAN, a meta-GGA functional, with spin. DFT starts from a learned potential's guess (PET-MAD or PET-OMat) where that lies near the starting structure, and from the starting structure too where the guess goes far. A few collinear magnetic orders are tried wherever a moment survives, and the relaxation keeps the starting symmetry unless such an order lowers it. All this is at 0 K, for perfectly ordered crystals, without zero-point energy, spin–orbit coupling, a Hubbard U or long-range dispersion forces. VASP gives the energies, forces and stresses, and our own optimiser moves the atoms and the cell, with the stress corrected for the finite cutoff."}, "structure": {"cell": {"a": 9.39, "b": 2.836, "c": 4.383}, "sites": [["Al", "4c", 0.144, 0.25, 0.0462], ["O", "4c", 0.3017, 0.25, 0.7903], ["O", "4c", 0.4461, 0.25, 0.303], ["H", "4c", 0.4111, 0.25, 0.0881]], "relaxed_in": "SCAN", "starting_structure": "a measured one from the Crystallography Open Database", "before_relaxation": {"space_group": "Pnma", "cell": {"a": 9.425, "b": 2.845, "c": 4.401}, "sites": [["Al", "4c", 0.1446, 0.25, 0.0448], ["O", "4c", 0.3012, 0.25, 0.7877], ["O", "4c", 0.4465, 0.25, 0.303], ["H", "4c", 0.4124, 0.25, 0.0905]]}}, "values": {"volume_Å3_per_atom": 7.3, "density_g_per_cm3": 3.41, "formation_energy_eV_per_atom": -2.543, "band_gap_eV": 6.62, "least_direct_gap_eV": 6.62, "magnetic_order": "none"}, "measured": ["Measured at an unlisted temperature: a = 9.425 Å, b = 2.845 Å and c = 4.401 Å (Hill, Physics and Chemistry of Minerals, 1979; COD 9005758). The relaxed volume is 1.1% smaller. In the measured cell, the relaxed fractional coordinates put every atom within 0.02 Å of its measured place."], "notes_on_the_results": {"notes": ["Relaxed AlO(OH): space group Pnma, 16 atoms in the primitive cell, 7.30 Å³ per atom, 3.41 g/cm³", "Neighbours: Al has 6 O (2 at 1.85, 1 at 1.86 and 3 at 1.97 Å) [AlO₆ octahedron, angles 77 to 100°]. O1 has 1 H at 1.66 Å on another atom and 3 Al (2 at 1.85 and 1 at 1.86 Å). O2 has 1 H at 1.00 Å and 3 Al at 1.97 Å. H has 1 O at 1.00 Å, and faces 1 O at 1.66 Å (O–H···O 161°). The shortest Al–Al distance is 2.84 Å.", "Formation energy: −2.543 eV per atom, from fcc Al (space group Fm-3m), O₂ molecules and H₂ molecules.", "Magnetism: no moments survive from a start with parallel spins.", "Band gap (SCAN): 6.62 eV, direct, at Γ."]}, "run_times": {"this_calculation": ["VASP, SCAN single point, 2 runs (16 atoms): 1.7 min (48 k-points, spin-polarised, light settings) and 2.2 min (160 k-points) on 4 vCPUs (AMD EPYC).", "The learned potential PET-OMat, finite-difference Hessian to precondition DFT's relaxation (16 atoms): 12 s on 4 vCPUs (AMD EPYC).", "VASP, SCAN relaxation (16 atoms, 48 k-points, 3 steps): 3.4 min on 4 vCPUs (AMD EPYC).", "VASP, SCAN single point with band energies (16 atoms, 80 k-points, bands at 130 k-points): 7.8 min on 4 vCPUs (AMD EPYC).", "Together these used 61 vCPU-minutes."]}}